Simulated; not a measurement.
{"material": "Pt on ZnO(10-10)", "family": "contacts to zinc oxide and gallium oxide", "design": {"semiconductor": "ZnO", "face": "(10-10)", "contact": "Pt"}, "name": "Pt on ZnO(10-10)", "semiconductor": "ZnO", "semiconductor_face": "(10-10)", "contact": "Pt", "contact_structure": "fcc", "contact_space_group": "Fm-3m", "spin": "none, so any magnetic order is left out", "terminating_element": null, "segregated_element": null, "method": "Periodic cells of alternating semiconductor and contact, each with two interfaces and its own orientation of the contact, which takes the strain. The learned potential PET-MAD chose each cell's endings and arrangement. Our DFT code then relaxed all but the semiconductor's middle in r²SCAN (PAW, 480 eV). A barrier joins r²SCAN's Fermi level to the bulk's HSE06 band edges through the electrostatic potential in that middle, with spin–orbit coupling in the valence edge. It and the interface energy are means of the cell's two interfaces. The interface energy is against the bulk semiconductor and the strained contact, whose strain energy is the learned potential's, at the chemical potentials given, and against the pure element for any added atoms. A relaxation has settled once its forces are under 0.12 eV/Å and the next step promises under 0.03 eV, or once they are under 0.35 eV/Å and two steps have gained under 0.03 eV.", "check_against_measurements": {"summary": "This method failed its comparison with measurements on such contacts. Against published electron barriers of 28 contacts on ZnO and β-Ga₂O₃, it was 0.57 eV off (root mean square), and 0.28 eV too low on average. The difference between two contacts was 0.75 eV off, which is worse than the 0.25 eV of predicting none, as it makes barriers vary with the metal far more than measured ones do. Compounds and interface energies are unchecked. That comparison came before the search was made to favour stoichiometric faces, and a rerun of most of its cases was still worse than predicting none. The calculated gaps of ZnO and β-Ga₂O₃ are only 2.50 and 4.19 eV, against a measured 3.35 (as quoted in Allen's thesis, University of Canterbury, 2008) and 4.88 (as quoted by Mock et al., Physical Review B 96, 245205, 2017), so hole barriers are probably too low. So these values are this method's, and aren't known to be a real contact's.", "properties": {}}, "notes": ["every interface is clean and at 0 K; the search lets the outer 3 to 4 Å of each crystal mix, which for a reactive metal can take up most or all of the contact, as that may be only 11 Å thick", "the search is short and can miss the lowest arrangement, and the barriers have no image lowering or band bending", "the k-mesh is shifted to leave out the zone's centre, so states at a band's very edge aren't sampled; a negative barrier means that the Fermi level lies in the band, and its size is rough", "VASP supplied the band edges' small steps from the k-mesh to the true extrema, and the spin–orbit shift"], "electron_barrier_eV": 0.7, "hole_barrier_eV": 1.8, "hse06_band_gap_eV": 2.5, "interface_energy_J_per_m2": 1.57, "values_are": "means over the cells", "cells_without_a_result": 0, "barrier_standard_error_eV": 0.14, "barrier_standard_error_is": "from the 0.27 eV by which such a contact's cells usually scatter", "chemical_potentials_against_the_elements_eV": {"Zn": -1.64, "O": -1.64, "Pt": 0.0}, "cells": [{"contact_face": "(311)", "contact_strains_percent": [4.0, 1.2], "area_angstrom2": 67.7, "formula": "O64Pt55Zn66", "electron_barrier_eV": 0.71, "hole_barrier_eV": 1.79, "interface_energy_J_per_m2": 1.69, "k_mesh": [4, 4, 1], "largest_force_eV_per_angstrom": 0.088, "relaxation_settled": true, "thickest_mixed_layer_angstrom": 0.0, "contact_atoms": 55, "contact_atoms_over_3.6_angstrom_from_the_semiconductors": 34, "structure_from_the_learned_potential": {"lattice_angstrom": [[-6.478, 0.0, 0.0], [-3.239, -10.451, 0.0], [-3.331, -3.177, 35.95]], "species": ["Pt", "Pt", "Pt", "Pt", "Pt", "Pt", "Pt", "Pt", "Pt", "Pt", "Pt", "Pt", "Pt", "Pt", "Pt", "Zn", "Zn", "Zn", "O", "O", "Zn", "Zn", "O", "O", "Zn", "O", "O", "Zn", "O", "O", "Zn", "Zn", "Zn", "O", "O", "Zn", "Zn", "Zn", "O", "O", "O", "O", "O", "O", "Zn", "Zn", "Zn", "Zn", "Zn", "O", "Zn", "O", "Zn", "O", "Zn", "O", "Zn", "O", "Zn", "O", "Zn", "O", "Zn", "O", "Zn", "O", "Zn", "O", "Zn", "O", "Zn", "O", "Zn", "O", "Zn", "O", "Zn", "O", "Zn", "O", "Zn", "O", "Zn", "O", "Zn", "O", "Zn", "O", "Zn", "O", "Zn", "O", "Zn", "O", "Zn", "O", "Zn", "O", "Zn", "O", "Zn", "O", "Zn", "O", "Zn", "O", "Zn", "O", "Zn", "O", "Zn", "O", "Zn", "Zn", "Zn", "Zn", "O", "O", "O", "O", "O", "O", "O", "Zn", "Zn", "Zn", "O", "Zn", "Zn", "Zn", "Zn", "O", "O", "O", "O", "Zn", "O", "O", "O", "Zn", "Zn", "O", "Zn", "Zn", "Zn", "Pt", "Pt", "Pt", "Pt", "Pt", "Pt", "Pt", "Pt", "Pt", "Pt", "Pt", "Pt", "Pt", "Pt", "Pt", "Pt", "Pt", "Pt", "Pt", "Pt", "Pt", "Pt", "Pt", "Pt", "Pt", "Pt", "Pt", "Pt", "Pt", "Pt", "Pt", "Pt", "Pt", "Pt", "Pt", "Pt", "Pt", "Pt", "Pt", "Pt"], "cartesian_positions_angstrom": [[-5.207, -6.14, -14.571], [-7.246, -4.064, -14.516], [-3.248, -8.132, -14.547], [-7.712, -10.414, -14.527], [-2.651, -2.008, -14.439], [-7.09, -8.033, -13.497], [-6.672, -1.75, -13.273], [-2.773, -5.618, -13.298], [-4.761, -3.812, -13.146], [-5.333, -10.107, -13.125], [-9.242, -9.722, -12.439], [-6.685, -5.553, -12.368], [-4.159, -1.368, -12.253], [-4.578, -7.547, -12.289], [-2.074, -3.333, -12.057], [-8.526, -7.431, -11.617], [-1.597, -0.013, -10.545], [-4.894, -5.161, -10.436], [-1.624, -2.026, -10.356], [-4.797, -1.847, -10.265], [-8.121, -10.298, -10.169], [-1.621, -5.125, -10.162], [-4.87, -7.177, -10.196], [-8.164, -7.096, -9.803], [-6.442, -2.567, -9.455], [-6.406, -9.81, -9.401], [-3.33, -4.583, -9.354], [-3.236, -2.605, -9.36], [-3.341, -9.836, -9.314], [-6.424, -4.533, -9.314], [-6.447, -7.844, -9.268], [-3.374, -7.878, -9.142], [-3.217, -0.002, -7.511], [-6.466, -1.996, -7.537], [-3.224, -1.978, -7.495], [-3.265, -5.218, -7.469], [-6.46, -5.216, -7.462], [-6.497, -0.032, -7.443], [-6.456, -7.2, -7.406], [-3.282, -7.192, -7.335], [-8.088, -9.824, -6.575], [-1.626, -4.596, -6.561], [-4.868, -9.834, -6.524], [-4.86, -4.569, -6.523], [-4.855, -2.594, -6.559], [-1.6, -2.616, -6.567], [-8.092, -7.833, -6.519], [-4.887, -7.86, -6.446], [-1.62, -5.213, -4.679], [-8.095, -7.197, -4.656], [-4.858, -5.205, -4.663], [-4.861, -7.182, -4.62], [-8.094, -10.439, -4.684], [-4.858, -1.97, -4.685], [-4.861, -10.465, -4.653], [-1.617, -1.991, -4.691], [-3.239, -7.831, -3.74], [-3.239, -9.811, -3.74], [-6.478, -7.831, -3.74], [-6.478, -9.811, -3.74], [-6.478, -2.605, -3.74], [-6.478, -4.585, -3.74], [-3.239, -2.605, -3.74], [-3.239, -4.585, -3.74], [-6.478, -5.218, -1.87], [-6.478, -7.198, -1.87], [-3.239, -5.218, -1.87], [-3.239, -7.198, -1.87], [-6.478, -10.444, -1.87], [-3.239, -1.973, -1.87], [-3.239, -10.444, -1.87], [-6.478, -1.973, -1.87], [-8.097, -7.831, -0.935], [-8.097, -9.811, -0.935], [-4.858, -7.831, -0.935], [-4.858, -9.811, -0.935], [-4.858, -2.605, -0.935], [-4.858, -4.585, -0.935], [-1.619, -2.605, -0.935], [-1.619, -4.585, -0.935], [-4.858, -5.218, 0.935], [-4.858, -7.198, 0.935], [-1.619, -5.218, 0.935], [-8.097, -7.198, 0.935], [-4.858, -10.444, 0.935], [-1.619, -1.973, 0.935], [-8.097, -10.444, 0.935], [-4.858, -1.973, 0.935], [-6.478, -7.831, 1.87], [-6.478, -9.811, 1.87], [-3.239, -7.831, 1.87], [-3.239, -9.811, 1.87], [-3.239, -2.605, 1.87], [-3.239, -4.585, 1.87], [-6.478, -2.605, 1.87], [-6.478, -4.585, 1.87], [-3.239, -5.218, 3.74], [-3.239, -7.198, 3.74], [-6.478, -5.218, 3.74], [-6.478, -7.198, 3.74], [-3.239, -10.444, 3.74], [-6.478, -1.973, 3.74], [-6.478, -10.444, 3.74], [-3.239, -1.973, 3.74], [-4.858, -7.814, 4.669], [-4.856, -9.792, 4.622], [-8.098, -7.826, 4.679], [-8.098, -9.81, 4.659], [-1.622, -2.622, 4.654], [-1.618, -4.599, 4.682], [-4.855, -2.597, 4.685], [-4.86, -4.58, 4.68], [-1.596, -0.01, 6.453], [-4.86, 0.01, 6.524], [-8.088, -5.229, 6.553], [-4.869, -5.203, 6.552], [-4.859, -7.179, 6.532], [-1.626, -1.985, 6.521], [-8.109, -7.207, 6.559], [-4.847, -1.98, 6.576], [-6.438, -9.787, 7.351], [-3.259, -9.814, 7.412], [-3.234, -4.582, 7.471], [-6.496, -2.632, 7.448], [-6.467, -7.805, 7.479], [-3.265, -7.837, 7.479], [-6.484, -4.602, 7.524], [-3.212, -2.61, 7.504], [-3.096, 0.001, 9.16], [-0.046, -0.003, 9.275], [-3.261, -5.225, 9.325], [-6.589, -1.98, 9.31], [-6.458, -7.148, 9.338], [-3.323, -7.196, 9.357], [-3.15, -1.961, 9.401], [-6.488, -5.184, 9.437], [-8.05, -9.732, 9.866], [-4.833, -4.424, 10.176], [-4.838, -9.733, 10.207], [-4.893, -2.427, 10.158], [-8.144, -7.762, 10.226], [-1.671, -4.666, 10.345], [-4.92, -7.731, 10.456], [-1.608, -2.638, 10.555], [-4.389, 0.05, 11.576], [-2.189, -5.832, 12.13], [-4.311, -3.995, 12.187], [-5.049, -10.163, 12.276], [-6.247, -1.677, 12.335], [-6.866, -7.976, 12.442], [-4.293, -7.491, 13.032], [-1.701, -3.409, 13.229], [-3.67, -1.542, 13.346], [-6.25, -5.495, 13.267], [-9.047, -9.594, 13.45], [-8.456, -7.183, 14.444], [-3.82, -5.173, 14.489], [-5.694, -3.148, 14.523], [-1.23, -1.03, 14.542], [-6.471, -9.516, 14.56], [-5.166, -0.714, 15.711], [-7.731, -4.854, 15.654], [-3.985, -9.0, 15.679], [-3.148, -2.81, 15.716], [-5.89, -6.972, 15.612], [-7.877, -8.651, 16.756], [-7.064, -2.432, 16.831], [-3.31, -6.575, 16.785], [-2.597, -0.348, 16.852], [-5.179, -4.53, 16.834], [-7.221, -6.223, 17.975], [-9.756, -10.404, 17.96], [-2.577, -4.165, 18.001], [-5.302, -8.283, 17.937], [-4.483, -2.091, 17.992], [-6.475, -3.812, 19.15], [-2.718, -7.94, 19.107], [-1.922, -1.702, 19.166], [-4.616, -5.864, 19.155], [-7.195, -10.026, 19.081], [-5.803, -1.362, 20.223], [-2.05, -5.538, 20.339], [-4.634, -9.655, 20.223], [-3.899, -3.421, 20.326], [-6.63, -7.565, 20.247]]}, "structure_relaxed_in_r2scan": {"lattice_angstrom": [[-6.478, 0.0, 0.0], [-3.239, -10.451, 0.0], [-3.344, -3.189, 35.93]], "species": ["Pt", "Pt", "Pt", "Pt", "Pt", "Pt", "Pt", "Pt", "Pt", "Pt", "Pt", "Pt", "Pt", "Pt", "Pt", "Zn", "Zn", "Zn", "O", "O", "Zn", "Zn", "O", "O", "Zn", "O", "O", "Zn", "O", "O", "Zn", "Zn", "Zn", "O", "O", "Zn", "Zn", "Zn", "O", "O", "O", "O", "O", "O", "Zn", "Zn", "Zn", "Zn", "Zn", "O", "Zn", "O", "Zn", "O", "Zn", "O", "Zn", "O", "Zn", "O", "Zn", "O", "Zn", "O", "Zn", "O", "Zn", "O", "Zn", "O", "Zn", "O", "Zn", "O", "Zn", "O", "Zn", "O", "Zn", "O", "Zn", "O", "Zn", "O", "Zn", "O", "Zn", "O", "Zn", "O", "Zn", "O", "Zn", "O", "Zn", "O", "Zn", "O", "Zn", "O", "Zn", "O", "Zn", "O", "Zn", "O", "Zn", "O", "Zn", "O", "Zn", "O", "Zn", "Zn", "Zn", "Zn", "O", "O", "O", "O", "O", "O", "O", "Zn", "Zn", "Zn", "O", "Zn", "Zn", "Zn", "Zn", "O", "O", "O", "O", "Zn", "O", "O", "O", "Zn", "Zn", "O", "Zn", "Zn", "Zn", "Pt", "Pt", "Pt", "Pt", "Pt", "Pt", "Pt", "Pt", "Pt", "Pt", "Pt", "Pt", "Pt", "Pt", "Pt", "Pt", "Pt", "Pt", "Pt", "Pt", "Pt", "Pt", "Pt", "Pt", "Pt", "Pt", "Pt", "Pt", "Pt", "Pt", "Pt", "Pt", "Pt", "Pt", "Pt", "Pt", "Pt", "Pt", "Pt", "Pt"], "cartesian_positions_angstrom": [[-5.246, -6.133, -14.572], [-7.273, -4.054, -14.532], [-3.322, -8.128, -14.564], [-7.714, -10.411, -14.556], [-2.669, -2.037, -14.455], [-7.092, -8.023, -13.483], [-6.646, -1.714, -13.343], [-2.787, -5.638, -13.289], [-4.756, -3.8, -13.169], [-5.322, -10.12, -13.115], [-9.203, -9.687, -12.48], [-6.684, -5.53, -12.383], [-4.128, -1.377, -12.254], [-4.552, -7.561, -12.264], [-1.942, -3.282, -12.074], [-8.523, -7.403, -11.596], [-1.619, -0.008, -10.569], [-4.901, -5.157, -10.469], [-1.621, -2.049, -10.336], [-4.785, -1.845, -10.262], [-8.137, -10.296, -10.216], [-1.602, -5.103, -10.193], [-4.87, -7.166, -10.177], [-8.172, -7.084, -9.77], [-6.425, -2.566, -9.447], [-6.422, -9.812, -9.407], [-3.326, -4.587, -9.374], [-3.239, -2.613, -9.352], [-3.354, -9.847, -9.321], [-6.411, -4.528, -9.299], [-6.452, -7.843, -9.27], [-3.378, -7.887, -9.138], [-3.221, 0.0, -7.523], [-6.466, -1.992, -7.528], [-3.225, -1.977, -7.489], [-3.267, -5.223, -7.494], [-6.455, -5.221, -7.466], [-6.502, -0.029, -7.454], [-6.456, -7.202, -7.399], [-3.288, -7.193, -7.326], [-8.092, -9.822, -6.576], [-1.629, -4.6, -6.565], [-4.874, -9.837, -6.523], [-4.854, -4.57, -6.522], [-4.855, -2.597, -6.557], [-1.601, -2.622, -6.569], [-8.095, -7.831, -6.522], [-4.89, -7.864, -6.442], [-1.621, -5.214, -4.686], [-8.095, -7.197, -4.653], [-4.856, -5.207, -4.668], [-4.862, -7.182, -4.613], [-8.094, -10.437, -4.689], [-4.859, -1.967, -4.68], [-4.861, -10.468, -4.656], [-1.616, -1.992, -4.689], [-3.239, -7.831, -3.74], [-3.239, -9.811, -3.74], [-6.478, -7.831, -3.74], [-6.478, -9.811, -3.74], [-6.478, -2.605, -3.74], [-6.478, -4.585, -3.74], [-3.239, -2.605, -3.74], [-3.239, -4.585, -3.74], [-6.478, -5.218, -1.87], [-6.478, -7.198, -1.87], [-3.239, -5.218, -1.87], [-3.239, -7.198, -1.87], [-6.478, -10.444, -1.87], [-3.239, -1.973, -1.87], [-3.239, -10.444, -1.87], [-6.478, -1.973, -1.87], [-8.097, -7.831, -0.935], [-8.097, -9.811, -0.935], [-4.858, -7.831, -0.935], [-4.858, -9.811, -0.935], [-4.858, -2.605, -0.935], [-4.858, -4.585, -0.935], [-1.619, -2.605, -0.935], [-1.619, -4.585, -0.935], [-4.858, -5.218, 0.935], [-4.858, -7.198, 0.935], [-1.619, -5.218, 0.935], [-8.097, -7.198, 0.935], [-4.858, -10.444, 0.935], [-1.619, -1.973, 0.935], [-8.097, -10.444, 0.935], [-4.858, -1.973, 0.935], [-6.478, -7.831, 1.87], [-6.478, -9.811, 1.87], [-3.239, -7.831, 1.87], [-3.239, -9.811, 1.87], [-3.239, -2.605, 1.87], [-3.239, -4.585, 1.87], [-6.478, -2.605, 1.87], [-6.478, -4.585, 1.87], [-3.239, -5.218, 3.74], [-3.239, -7.198, 3.74], [-6.478, -5.218, 3.74], [-6.478, -7.198, 3.74], [-3.239, -10.444, 3.74], [-6.478, -1.973, 3.74], [-6.478, -10.444, 3.74], [-3.239, -1.973, 3.74], [-4.858, -7.816, 4.673], [-4.856, -9.792, 4.617], [-8.098, -7.828, 4.684], [-8.098, -9.811, 4.657], [-1.623, -2.625, 4.655], [-1.617, -4.6, 4.68], [-4.854, -2.598, 4.69], [-4.86, -4.579, 4.679], [-1.594, -0.015, 6.45], [-4.858, 0.009, 6.526], [-8.09, -5.233, 6.555], [-4.865, -5.205, 6.556], [-4.854, -7.18, 6.531], [-1.635, -1.988, 6.518], [-8.108, -7.21, 6.562], [-4.844, -1.981, 6.577], [-6.434, -9.785, 7.342], [-3.26, -9.815, 7.402], [-3.23, -4.585, 7.475], [-6.501, -2.635, 7.443], [-6.462, -7.804, 7.488], [-3.264, -7.841, 7.492], [-6.484, -4.604, 7.516], [-3.213, -2.614, 7.526], [-3.093, -0.0, 9.152], [-0.039, -0.011, 9.272], [-3.253, -5.232, 9.334], [-6.605, -1.986, 9.288], [-6.441, -7.146, 9.341], [-3.313, -7.206, 9.364], [-3.162, -1.962, 9.42], [-6.486, -5.182, 9.437], [-8.043, -9.731, 9.843], [-4.823, -4.413, 10.158], [-4.834, -9.741, 10.191], [-4.921, -2.41, 10.187], [-8.124, -7.753, 10.256], [-1.666, -4.669, 10.354], [-4.905, -7.743, 10.478], [-1.602, -2.636, 10.588], [-4.381, 0.066, 11.572], [-2.201, -5.804, 12.14], [-4.425, -3.99, 12.186], [-5.071, -10.166, 12.259], [-6.26, -1.674, 12.346], [-6.866, -8.0, 12.48], [-4.28, -7.494, 13.029], [-1.724, -3.388, 13.258], [-3.699, -1.514, 13.379], [-6.253, -5.52, 13.32], [-9.025, -9.595, 13.456], [-8.433, -7.171, 14.471], [-3.787, -5.144, 14.481], [-5.671, -3.144, 14.533], [-1.196, -1.011, 14.563], [-6.397, -9.498, 14.597], [-5.158, -0.697, 15.707], [-7.712, -4.834, 15.629], [-3.932, -8.966, 15.676], [-3.136, -2.789, 15.711], [-5.843, -6.97, 15.626], [-7.844, -8.637, 16.752], [-7.072, -2.438, 16.833], [-3.279, -6.552, 16.784], [-2.597, -0.354, 16.859], [-5.174, -4.538, 16.835], [-7.216, -6.223, 17.96], [-9.775, -10.398, 17.947], [-2.582, -4.154, 17.989], [-5.288, -8.302, 17.944], [-4.528, -2.092, 17.978], [-6.507, -3.83, 19.136], [-2.718, -7.934, 19.09], [-1.989, -1.702, 19.152], [-4.618, -5.867, 19.12], [-7.236, -10.017, 19.064], [-5.873, -1.372, 20.208], [-2.059, -5.55, 20.32], [-4.67, -9.672, 20.232], [-3.949, -3.413, 20.308], [-6.656, -7.589, 20.251]]}}, {"contact_face": "(311)", "contact_strains_percent": [0.7, -2.1], "area_angstrom2": 50.8, "formula": "O48Pt44Zn49", "electron_barrier_eV": 0.7, "hole_barrier_eV": 1.8, "interface_energy_J_per_m2": 1.74, "rough_electron_barriers_at_the_semiconductors_upper_and_lower_faces_from_the_field_in_its_middle_eV": [0.87, 0.53], "k_mesh": [4, 4, 1], "largest_force_eV_per_angstrom": 0.089, "relaxation_settled": true, "thickest_mixed_layer_angstrom": 0.0, "contact_atoms": 44, "contact_atoms_over_3.6_angstrom_from_the_semiconductors": 29, "structure_from_the_learned_potential": {"lattice_angstrom": [[3.239, 5.226, 0.0], [-6.478, 5.226, 0.0], [-1.028, 3.363, 36.633]], "species": ["Pt", "Pt", "Pt", "Pt", "Pt", "Pt", "Pt", "Pt", "Pt", "Pt", "Pt", "Pt", "Zn", "Zn", "O", "Zn", "O", "Zn", "O", "Zn", "O", "O", "O", "Zn", "Zn", "O", "Zn", "Zn", "Zn", "O", "O", "O", "O", "O", "Zn", "Zn", "Zn", "Zn", "O", "Zn", "O", "Zn", "O", "Zn", "O", "Zn", "O", "Zn", "O", "Zn", "O", "Zn", "O", "Zn", "O", "Zn", "O", "Zn", "O", "Zn", "O", "Zn", "O", "Zn", "O", "Zn", "O", "Zn", "O", "Zn", "O", "Zn", "O", "Zn", "O", "Zn", "O", "Zn", "O", "Zn", "O", "Zn", "O", "Zn", "O", "Zn", "Zn", "Zn", "O", "O", "O", "O", "O", "Zn", "Zn", "Zn", "O", "Zn", "Zn", "O", "O", "O", "Zn", "Zn", "O", "O", "O", "Zn", "Zn", "Pt", "Pt", "Pt", "Pt", "Pt", "Pt", "Pt", "Pt", "Pt", "Pt", "Pt", "Pt", "Pt", "Pt", "Pt", "Pt", "Pt", "Pt", "Pt", "Pt", "Pt", "Pt", "Pt", "Pt", "Pt", "Pt", "Pt", "Pt", "Pt", "Pt", "Pt", "Pt"], "cartesian_positions_angstrom": [[-1.548, 7.334, -14.855], [-0.745, 4.673, -14.823], [-5.642, 4.662, -14.778], [0.003, 2.07, -14.75], [-4.024, 6.549, -13.608], [1.619, 3.996, -13.593], [-3.236, 3.945, -13.554], [0.784, 6.558, -13.49], [-1.632, 5.866, -12.584], [-0.022, 0.605, -12.384], [-0.873, 3.239, -12.396], [-2.32, 8.486, -12.394], [-4.904, 7.684, -11.603], [1.683, 5.287, -10.356], [-1.555, 3.261, -10.322], [-4.941, 5.242, -10.338], [-1.696, 8.484, -10.292], [-1.616, 5.234, -10.197], [1.616, 3.338, -9.952], [-0.002, 7.851, -9.521], [0.045, 5.882, -9.396], [-3.296, 5.834, -9.38], [-0.003, 0.655, -9.235], [-0.059, 2.612, -9.214], [-3.2, 7.814, -9.227], [-3.239, 3.215, -7.584], [0.022, 5.256, -7.498], [-3.26, 5.195, -7.481], [-3.246, 10.429, -7.401], [-0.02, 3.282, -7.391], [-3.22, 8.456, -7.391], [-1.626, 5.841, -6.575], [-4.846, 5.852, -6.525], [1.608, 5.874, -6.523], [-1.66, 2.63, -6.534], [-1.571, 7.822, -6.539], [-4.868, 7.833, -6.509], [-1.619, 5.24, -4.681], [-1.628, 3.257, -4.671], [-4.856, 5.224, -4.654], [-1.611, 8.467, -4.68], [1.616, 5.233, -4.658], [1.62, 3.256, -4.654], [-3.239, 2.62, -3.74], [0.0, 5.866, -3.74], [-3.239, 7.846, -3.74], [-3.239, 5.866, -3.74], [0.0, 2.62, -3.74], [0.0, 0.64, -3.74], [0.0, 5.233, -1.87], [0.0, 3.253, -1.87], [-3.239, 5.233, -1.87], [-3.239, 3.253, -1.87], [0.0, 0.008, -1.87], [-3.239, 8.479, -1.87], [-1.619, 2.62, -0.935], [1.619, 5.866, -0.935], [-1.619, 7.846, -0.935], [-1.619, 5.866, -0.935], [1.619, 2.62, -0.935], [-4.858, 5.866, -0.935], [1.619, 5.233, 0.935], [1.619, 3.253, 0.935], [-1.619, 5.233, 0.935], [-1.619, 3.253, 0.935], [-4.858, 5.233, 0.935], [-1.619, 8.479, 0.935], [0.0, 2.62, 1.87], [0.0, 0.64, 1.87], [-3.239, 2.62, 1.87], [0.0, 5.866, 1.87], [-3.239, 7.846, 1.87], [-3.239, 5.866, 1.87], [0.0, 0.008, 3.74], [-3.239, 8.479, 3.74], [0.0, 5.233, 3.74], [0.0, 3.253, 3.74], [-3.239, 5.233, 3.74], [-3.239, 3.253, 3.74], [1.621, 2.622, 4.672], [-4.864, 5.867, 4.675], [-1.621, 2.612, 4.655], [1.624, 5.856, 4.677], [-1.618, 7.849, 4.661], [-1.619, 5.87, 4.656], [-1.624, 5.235, 6.523], [1.639, 5.224, 6.55], [-4.88, 5.246, 6.554], [-1.611, 8.492, 6.519], [-1.63, 3.254, 6.515], [1.62, 3.24, 6.553], [0.008, 5.858, 7.432], [-3.246, 5.88, 7.435], [-0.029, 2.61, 7.431], [-3.207, 7.85, 7.448], [-0.003, 7.832, 7.445], [-0.008, 0.634, 7.542], [-3.178, 5.208, 9.303], [-0.055, 5.279, 9.322], [-3.245, 3.255, 9.296], [-0.058, 3.285, 9.303], [-3.175, 8.533, 9.322], [3.222, 5.261, 9.456], [-4.857, 7.884, 9.999], [-1.636, 5.909, 10.169], [-4.799, 5.935, 10.187], [1.563, 5.943, 10.264], [-1.622, 7.811, 10.321], [-1.617, 2.73, 10.343], [-4.201, 5.762, 12.198], [0.826, 5.791, 12.239], [-3.282, 3.213, 12.273], [1.6, 3.212, 12.393], [-2.472, 7.731, 13.17], [-0.85, 2.557, 13.204], [-1.696, 5.157, 13.218], [-3.297, 10.356, 13.327], [-4.214, 4.449, 14.539], [-0.17, 7.021, 14.533], [0.604, 4.44, 14.582], [-5.059, 7.02, 14.63], [-1.83, 3.733, 15.76], [-2.621, 6.346, 15.754], [-3.44, 8.949, 15.79], [-1.029, 1.114, 15.806], [-0.208, 5.657, 16.971], [-1.003, 8.26, 16.944], [-5.057, 5.645, 16.979], [0.601, 3.043, 16.986], [-1.815, 2.343, 18.185], [-2.614, 4.953, 18.178], [-3.416, 7.564, 18.172], [2.225, 4.943, 18.219], [-0.188, 4.246, 19.434], [-0.987, 6.855, 19.408], [-1.791, 9.473, 19.386], [0.634, 1.64, 19.389], [1.44, 6.157, 20.596], [-2.596, 3.55, 20.58], [-3.395, 6.153, 20.581], [-4.214, 8.76, 20.6]]}, "structure_relaxed_in_r2scan": {"lattice_angstrom": [[3.239, 5.226, 0.0], [-6.478, 5.226, 0.0], [-1.076, 3.34, 36.567]], "species": ["Pt", "Pt", "Pt", "Pt", "Pt", "Pt", "Pt", "Pt", "Pt", "Pt", "Pt", "Pt", "Zn", "Zn", "O", "Zn", "O", "Zn", "O", "Zn", "O", "O", "O", "Zn", "Zn", "O", "Zn", "Zn", "Zn", "O", "O", "O", "O", "O", "Zn", "Zn", "Zn", "Zn", "O", "Zn", "O", "Zn", "O", "Zn", "O", "Zn", "O", "Zn", "O", "Zn", "O", "Zn", "O", "Zn", "O", "Zn", "O", "Zn", "O", "Zn", "O", "Zn", "O", "Zn", "O", "Zn", "O", "Zn", "O", "Zn", "O", "Zn", "O", "Zn", "O", "Zn", "O", "Zn", "O", "Zn", "O", "Zn", "O", "Zn", "O", "Zn", "Zn", "Zn", "O", "O", "O", "O", "O", "Zn", "Zn", "Zn", "O", "Zn", "Zn", "O", "O", "O", "Zn", "Zn", "O", "O", "O", "Zn", "Zn", "Pt", "Pt", "Pt", "Pt", "Pt", "Pt", "Pt", "Pt", "Pt", "Pt", "Pt", "Pt", "Pt", "Pt", "Pt", "Pt", "Pt", "Pt", "Pt", "Pt", "Pt", "Pt", "Pt", "Pt", "Pt", "Pt", "Pt", "Pt", "Pt", "Pt", "Pt", "Pt"], "cartesian_positions_angstrom": [[-1.564, 7.333, -14.86], [-0.744, 4.674, -14.853], [-5.646, 4.655, -14.775], [-0.002, 2.063, -14.739], [-4.046, 6.542, -13.604], [1.61, 3.999, -13.594], [-3.223, 3.928, -13.604], [0.776, 6.553, -13.447], [-1.648, 5.862, -12.64], [-0.025, 0.604, -12.408], [-0.865, 3.25, -12.378], [-2.259, 8.478, -12.371], [-4.915, 7.717, -11.609], [1.696, 5.309, -10.374], [-1.552, 3.269, -10.301], [-4.974, 5.262, -10.348], [-1.698, 8.507, -10.28], [-1.622, 5.243, -10.242], [1.622, 3.355, -9.934], [-0.002, 7.85, -9.528], [0.043, 5.883, -9.405], [-3.305, 5.837, -9.392], [-0.01, 0.668, -9.211], [-0.054, 2.622, -9.208], [-3.201, 7.815, -9.226], [-3.242, 3.219, -7.582], [0.024, 5.264, -7.515], [-3.264, 5.199, -7.501], [-3.249, 10.427, -7.399], [-0.019, 3.292, -7.377], [-3.22, 8.456, -7.383], [-1.629, 5.842, -6.581], [-4.843, 5.852, -6.523], [1.603, 5.881, -6.518], [-1.66, 2.634, -6.536], [-1.57, 7.82, -6.54], [-4.87, 7.831, -6.509], [-1.618, 5.24, -4.69], [-1.628, 3.26, -4.667], [-4.855, 5.222, -4.657], [-1.611, 8.467, -4.678], [1.615, 5.232, -4.662], [1.62, 3.256, -4.65], [-3.239, 2.62, -3.74], [0.0, 5.866, -3.74], [-3.239, 7.846, -3.74], [-3.239, 5.866, -3.74], [0.0, 2.62, -3.74], [0.0, 0.64, -3.74], [0.0, 5.233, -1.87], [0.0, 3.253, -1.87], [-3.239, 5.233, -1.87], [-3.239, 3.253, -1.87], [0.0, 0.008, -1.87], [-3.239, 8.479, -1.87], [-1.619, 2.62, -0.935], [1.619, 5.866, -0.935], [-1.619, 7.846, -0.935], [-1.619, 5.866, -0.935], [1.619, 2.62, -0.935], [-4.858, 5.866, -0.935], [1.619, 5.233, 0.935], [1.619, 3.253, 0.935], [-1.619, 5.233, 0.935], [-1.619, 3.253, 0.935], [-4.858, 5.233, 0.935], [-1.619, 8.479, 0.935], [0.0, 2.62, 1.87], [0.0, 0.64, 1.87], [-3.239, 2.62, 1.87], [0.0, 5.866, 1.87], [-3.239, 7.846, 1.87], [-3.239, 5.866, 1.87], [0.0, 0.008, 3.74], [-3.239, 8.479, 3.74], [0.0, 5.233, 3.74], [0.0, 3.253, 3.74], [-3.239, 5.233, 3.74], [-3.239, 3.253, 3.74], [1.621, 2.62, 4.681], [-4.864, 5.866, 4.67], [-1.621, 2.609, 4.662], [1.624, 5.855, 4.674], [-1.619, 7.845, 4.668], [-1.619, 5.868, 4.653], [-1.625, 5.227, 6.523], [1.64, 5.212, 6.547], [-4.88, 5.24, 6.552], [-1.615, 8.487, 6.522], [-1.631, 3.247, 6.519], [1.621, 3.231, 6.56], [0.01, 5.846, 7.419], [-3.248, 5.874, 7.42], [-0.033, 2.603, 7.448], [-3.202, 7.842, 7.474], [-0.008, 7.818, 7.457], [-0.009, 0.626, 7.535], [-3.181, 5.187, 9.291], [-0.046, 5.263, 9.316], [-3.251, 3.234, 9.298], [-0.057, 3.265, 9.316], [-3.176, 8.512, 9.341], [3.216, 5.238, 9.45], [-4.858, 7.86, 10.043], [-1.636, 5.9, 10.124], [-4.8, 5.903, 10.173], [1.565, 5.94, 10.252], [-1.612, 7.791, 10.388], [-1.638, 2.731, 10.365], [-4.285, 5.815, 12.204], [0.811, 5.848, 12.223], [-3.276, 3.296, 12.327], [1.588, 3.283, 12.436], [-2.464, 7.78, 13.154], [-0.843, 2.609, 13.206], [-1.668, 5.223, 13.232], [-3.311, 10.409, 13.415], [-4.198, 4.491, 14.572], [-0.125, 7.063, 14.531], [0.624, 4.476, 14.639], [-5.013, 7.06, 14.631], [-1.807, 3.755, 15.738], [-2.578, 6.366, 15.722], [-3.407, 8.964, 15.778], [-0.996, 1.152, 15.797], [-0.208, 5.661, 16.986], [-0.99, 8.263, 16.936], [-5.043, 5.653, 16.969], [0.61, 3.055, 17.005], [-1.82, 2.338, 18.161], [-2.628, 4.949, 18.159], [-3.418, 7.555, 18.133], [2.216, 4.945, 18.202], [-0.216, 4.226, 19.418], [-1.003, 6.834, 19.364], [-1.811, 9.445, 19.334], [0.613, 1.619, 19.346], [1.394, 6.137, 20.567], [-2.635, 3.528, 20.562], [-3.435, 6.117, 20.549], [-4.252, 8.734, 20.558]]}}, {"contact_face": "(111)", "contact_strains_percent": [0.7, -6.2], "area_angstrom2": 50.8, "formula": "O48Pt48Zn48", "electron_barrier_eV": 0.71, "hole_barrier_eV": 1.79, "interface_energy_J_per_m2": 1.36, "k_mesh": [6, 4, 1], "largest_force_eV_per_angstrom": 0.093, "relaxation_settled": true, "thickest_mixed_layer_angstrom": 0.0, "contact_atoms": 48, "contact_atoms_over_3.6_angstrom_from_the_semiconductors": 32, "structure_from_the_learned_potential": {"lattice_angstrom": [[0.0, 5.226, 0.0], [-9.716, 0.0, 0.0], [-7.295, -2.61, 37.145]], "species": ["Pt", "Pt", "Pt", "Pt", "Pt", "Pt", "Pt", "Pt", "Pt", "Pt", "Pt", "Pt", "Pt", "Pt", "Pt", "Pt", "Zn", "Zn", "O", "O", "Zn", "O", "Zn", "O", "O", "O", "Zn", "Zn", "O", "Zn", "Zn", "O", "Zn", "O", "O", "O", "O", "Zn", "Zn", "Zn", "Zn", "O", "Zn", "O", "Zn", "O", "Zn", "O", "Zn", "O", "Zn", "O", "Zn", "O", "Zn", "O", "Zn", "O", "Zn", "O", "Zn", "O", "Zn", "O", "Zn", "O", "Zn", "O", "Zn", "O", "Zn", "O", "Zn", "O", "Zn", "O", "Zn", "O", "Zn", "O", "Zn", "O", "Zn", "O", "Zn", "O", "Zn", "O", "Zn", "Zn", "Zn", "O", "O", "O", "O", "Zn", "O", "Zn", "Zn", "O", "Zn", "Zn", "O", "O", "O", "Zn", "O", "Zn", "O", "O", "Zn", "Zn", "Pt", "Pt", "Pt", "Pt", "Pt", "Pt", "Pt", "Pt", "Pt", "Pt", "Pt", "Pt", "Pt", "Pt", "Pt", "Pt", "Pt", "Pt", "Pt", "Pt", "Pt", "Pt", "Pt", "Pt", "Pt", "Pt", "Pt", "Pt", "Pt", "Pt", "Pt", "Pt"], "cartesian_positions_angstrom": [[-8.077, 3.736, -14.962], [-0.78, 4.992, -14.902], [-5.661, 4.996, -14.892], [-3.219, 1.078, -15.034], [-3.22, 3.693, -15.028], [-0.783, 2.394, -14.954], [-5.654, 2.398, -14.925], [-8.078, 1.152, -14.861], [-8.104, 5.017, -12.581], [-5.676, 1.072, -12.478], [-0.813, 1.078, -12.497], [-3.24, 2.356, -12.637], [-3.243, 4.995, -12.531], [-5.58, 3.67, -12.441], [-0.897, 3.676, -12.452], [-8.098, 2.414, -12.337], [-1.641, 0.1, -10.235], [-4.845, 0.103, -10.226], [-8.101, 3.125, -10.277], [-4.973, 3.362, -10.256], [-8.101, 5.144, -10.102], [-1.513, 3.358, -10.264], [-3.242, 2.718, -9.534], [-3.241, 0.746, -9.314], [-6.492, 0.611, -9.259], [-9.713, 0.611, -9.264], [-6.481, 2.578, -9.313], [-9.721, 2.577, -9.317], [-3.24, 3.27, -7.576], [-3.24, 5.246, -7.467], [-6.469, 5.202, -7.391], [-6.484, 3.229, -7.455], [-0.014, 5.202, -7.396], [-9.712, 3.229, -7.458], [-4.845, 0.645, -6.523], [-1.636, 0.645, -6.523], [-8.1, 0.619, -6.509], [-1.657, 2.628, -6.569], [-4.822, 2.628, -6.569], [-8.099, 2.596, -6.52], [-4.856, 0.004, -4.659], [-4.854, 3.247, -4.688], [-1.622, 0.004, -4.66], [-1.623, 3.247, -4.688], [-8.097, -0.003, -4.644], [-8.097, 3.246, -4.662], [-6.478, 2.62, -3.74], [-6.478, 0.64, -3.74], [-3.239, 2.62, -3.74], [-3.239, 0.64, -3.74], [0.0, 2.62, -3.74], [0.0, 0.64, -3.74], [-3.239, 0.008, -1.87], [-3.239, 3.253, -1.87], [0.0, 0.008, -1.87], [0.0, 3.253, -1.87], [-6.478, 0.008, -1.87], [-6.478, 3.253, -1.87], [-4.858, 2.62, -0.935], [-4.858, 0.64, -0.935], [-1.619, 2.62, -0.935], [-1.619, 0.64, -0.935], [-8.097, 2.62, -0.935], [-8.097, 0.64, -0.935], [-1.619, 0.008, 0.935], [-1.619, 3.253, 0.935], [-8.097, 0.008, 0.935], [-8.097, 3.253, 0.935], [-4.858, 0.008, 0.935], [-4.858, 3.253, 0.935], [-3.239, 2.62, 1.87], [-3.239, 0.64, 1.87], [0.0, 2.62, 1.87], [0.0, 0.64, 1.87], [-6.478, 2.62, 1.87], [-6.478, 0.64, 1.87], [0.0, 0.008, 3.74], [0.0, 3.253, 3.74], [-6.478, 0.008, 3.74], [-6.478, 3.253, 3.74], [-3.239, 0.008, 3.74], [-3.239, 3.253, 3.74], [-1.622, 2.618, 4.661], [-1.624, 0.636, 4.688], [-8.097, 2.611, 4.645], [-8.097, 0.635, 4.661], [-4.855, 2.618, 4.66], [-4.854, 0.636, 4.688], [-8.095, 5.214, 6.521], [-4.82, 5.245, 6.569], [-1.656, 5.245, 6.57], [-8.093, 3.237, 6.508], [-4.84, 3.262, 6.522], [-1.632, 3.262, 6.523], [-6.481, 0.622, 7.457], [-6.463, 2.596, 7.396], [-9.71, 0.622, 7.455], [-0.008, 2.596, 7.394], [-3.236, 2.639, 7.468], [-3.238, 0.662, 7.577], [-6.472, 5.199, 9.315], [-9.713, 5.2, 9.314], [-6.48, 3.232, 9.262], [-9.699, 3.234, 9.258], [-3.236, 3.367, 9.313], [-3.238, 0.115, 9.533], [-4.967, 0.757, 10.267], [-8.09, 2.546, 10.11], [-1.507, 0.759, 10.256], [-8.093, 0.52, 10.275], [-1.631, 2.728, 10.226], [-4.836, 2.727, 10.237], [-8.089, 5.016, 12.327], [-5.571, 1.044, 12.447], [-0.891, 1.042, 12.44], [-3.234, 2.37, 12.538], [-5.668, 3.674, 12.498], [-3.233, 4.956, 12.634], [-0.805, 3.672, 12.483], [-8.099, 2.394, 12.586], [-8.076, 3.768, 14.858], [-0.782, 5.016, 14.922], [-5.655, 5.011, 14.948], [-3.22, 1.081, 15.03], [-3.219, 3.692, 15.038], [-0.78, 2.387, 14.901], [-5.662, 2.383, 14.91], [-8.078, 1.125, 14.966], [-10.496, 3.711, 17.326], [-10.497, 1.102, 17.337], [-8.072, 2.41, 17.368], [-5.654, 3.708, 17.367], [-8.073, -0.208, 17.336], [-5.655, 1.097, 17.354], [-3.221, 2.403, 17.406], [-3.22, -0.21, 17.42], [-10.504, 2.402, 19.744], [-10.505, -0.212, 19.724], [-8.07, 1.096, 19.793], [-5.652, 2.409, 19.783], [-8.071, 3.706, 19.778], [-5.652, -0.208, 19.808], [-3.228, 1.101, 19.811], [-3.228, 3.71, 19.82]]}, "structure_relaxed_in_r2scan": {"lattice_angstrom": [[0.0, 5.226, 0.0], [-9.716, 0.0, 0.0], [-7.279, -2.625, 37.098]], "species": ["Pt", "Pt", "Pt", "Pt", "Pt", "Pt", "Pt", "Pt", "Pt", "Pt", "Pt", "Pt", "Pt", "Pt", "Pt", "Pt", "Zn", "Zn", "O", "O", "Zn", "O", "Zn", "O", "O", "O", "Zn", "Zn", "O", "Zn", "Zn", "O", "Zn", "O", "O", "O", "O", "Zn", "Zn", "Zn", "Zn", "O", "Zn", "O", "Zn", "O", "Zn", "O", "Zn", "O", "Zn", "O", "Zn", "O", "Zn", "O", "Zn", "O", "Zn", "O", "Zn", "O", "Zn", "O", "Zn", "O", "Zn", "O", "Zn", "O", "Zn", "O", "Zn", "O", "Zn", "O", "Zn", "O", "Zn", "O", "Zn", "O", "Zn", "O", "Zn", "O", "Zn", "O", "Zn", "Zn", "Zn", "O", "O", "O", "O", "Zn", "O", "Zn", "Zn", "O", "Zn", "Zn", "O", "O", "O", "Zn", "O", "Zn", "O", "O", "Zn", "Zn", "Pt", "Pt", "Pt", "Pt", "Pt", "Pt", "Pt", "Pt", "Pt", "Pt", "Pt", "Pt", "Pt", "Pt", "Pt", "Pt", "Pt", "Pt", "Pt", "Pt", "Pt", "Pt", "Pt", "Pt", "Pt", "Pt", "Pt", "Pt", "Pt", "Pt", "Pt", "Pt"], "cartesian_positions_angstrom": [[-8.087, 3.768, -14.933], [-0.797, 5.003, -14.914], [-5.656, 5.017, -14.904], [-3.228, 1.102, -15.023], [-3.229, 3.717, -14.996], [-0.809, 2.403, -14.945], [-5.654, 2.414, -14.918], [-8.087, 1.185, -14.874], [-8.099, 5.064, -12.603], [-5.674, 1.062, -12.488], [-0.806, 1.078, -12.518], [-3.236, 2.362, -12.622], [-3.245, 5.004, -12.531], [-5.575, 3.654, -12.459], [-0.897, 3.673, -12.466], [-8.091, 2.457, -12.355], [-1.641, 0.109, -10.274], [-4.842, 0.112, -10.261], [-8.096, 3.109, -10.275], [-4.958, 3.377, -10.214], [-8.094, 5.137, -10.131], [-1.516, 3.372, -10.236], [-3.237, 2.723, -9.524], [-3.236, 0.749, -9.31], [-6.49, 0.607, -9.255], [-9.711, 0.605, -9.27], [-6.47, 2.571, -9.323], [-9.723, 2.57, -9.33], [-3.237, 3.27, -7.556], [-3.239, 5.247, -7.481], [-6.466, 5.198, -7.404], [-6.487, 3.225, -7.447], [-0.014, 5.199, -7.414], [-9.709, 3.225, -7.455], [-4.844, 0.643, -6.521], [-1.632, 0.643, -6.522], [-8.101, 0.616, -6.509], [-1.651, 2.624, -6.572], [-4.825, 2.624, -6.572], [-8.099, 2.59, -6.523], [-4.855, 0.002, -4.665], [-4.855, 3.247, -4.684], [-1.622, 0.002, -4.666], [-1.622, 3.247, -4.684], [-8.097, -0.005, -4.651], [-8.097, 3.245, -4.658], [-6.478, 2.62, -3.74], [-6.478, 0.64, -3.74], [-3.239, 2.62, -3.74], [-3.239, 0.64, -3.74], [0.0, 2.62, -3.74], [0.0, 0.64, -3.74], [-3.239, 0.008, -1.87], [-3.239, 3.253, -1.87], [0.0, 0.008, -1.87], [0.0, 3.253, -1.87], [-6.478, 0.008, -1.87], [-6.478, 3.253, -1.87], [-4.858, 2.62, -0.935], [-4.858, 0.64, -0.935], [-1.619, 2.62, -0.935], [-1.619, 0.64, -0.935], [-8.097, 2.62, -0.935], [-8.097, 0.64, -0.935], [-1.619, 0.008, 0.935], [-1.619, 3.253, 0.935], [-8.097, 0.008, 0.935], [-8.097, 3.253, 0.935], [-4.858, 0.008, 0.935], [-4.858, 3.253, 0.935], [-3.239, 2.62, 1.87], [-3.239, 0.64, 1.87], [0.0, 2.62, 1.87], [0.0, 0.64, 1.87], [-6.478, 2.62, 1.87], [-6.478, 0.64, 1.87], [0.0, 0.008, 3.74], [0.0, 3.253, 3.74], [-6.478, 0.008, 3.74], [-6.478, 3.253, 3.74], [-3.239, 0.008, 3.74], [-3.239, 3.253, 3.74], [-1.622, 2.616, 4.667], [-1.623, 0.634, 4.684], [-8.097, 2.608, 4.652], [-8.097, 0.633, 4.658], [-4.855, 2.616, 4.668], [-4.855, 0.635, 4.685], [-8.094, 5.206, 6.524], [-4.826, 5.24, 6.573], [-1.652, 5.24, 6.574], [-8.092, 3.231, 6.51], [-4.845, 3.258, 6.524], [-1.633, 3.258, 6.524], [-6.485, 0.616, 7.456], [-6.464, 2.59, 7.416], [-9.706, 0.616, 7.449], [-0.01, 2.589, 7.408], [-3.238, 2.637, 7.485], [-3.24, 0.66, 7.559], [-6.469, 5.188, 9.331], [-9.722, 5.188, 9.325], [-6.482, 3.223, 9.272], [-9.7, 3.225, 9.258], [-3.241, 3.364, 9.315], [-3.239, 0.113, 9.529], [-4.961, 0.763, 10.24], [-8.097, 2.533, 10.141], [-1.518, 0.768, 10.217], [-8.096, 0.501, 10.28], [-1.632, 2.727, 10.264], [-4.837, 2.725, 10.279], [-8.096, 5.053, 12.348], [-5.572, 1.038, 12.472], [-0.897, 1.024, 12.465], [-3.23, 2.375, 12.543], [-5.672, 3.668, 12.526], [-3.235, 4.958, 12.626], [-0.806, 3.659, 12.496], [-8.102, 2.434, 12.615], [-8.077, 3.794, 14.875], [-0.794, 5.024, 14.922], [-5.64, 5.012, 14.948], [-3.22, 1.095, 15.006], [-3.221, 3.706, 15.033], [-0.793, 2.4, 14.919], [-5.651, 2.386, 14.931], [-8.077, 1.152, 14.947], [-10.498, 3.725, 17.302], [-10.5, 1.115, 17.333], [-8.073, 2.427, 17.335], [-5.654, 3.717, 17.345], [-8.073, -0.189, 17.333], [-5.652, 1.104, 17.357], [-3.221, 2.412, 17.391], [-3.221, -0.205, 17.415], [-10.503, 2.41, 19.721], [-10.504, -0.208, 19.691], [-8.074, 1.1, 19.754], [-5.652, 2.424, 19.779], [-8.07, 3.712, 19.763], [-5.652, -0.191, 19.772], [-3.225, 1.112, 19.778], [-3.226, 3.721, 19.806]]}}, {"contact_face": "(100)", "contact_strains_percent": [-1.0, -5.6], "area_angstrom2": 50.8, "formula": "O48Pt49Zn48", "electron_barrier_eV": 0.68, "hole_barrier_eV": 1.81, "interface_energy_J_per_m2": 1.5, "k_mesh": [4, 4, 1], "largest_force_eV_per_angstrom": 0.071, "relaxation_settled": true, "thickest_mixed_layer_angstrom": 0.0, "contact_atoms": 49, "contact_atoms_over_3.6_angstrom_from_the_semiconductors": 35, "structure_from_the_learned_potential": {"lattice_angstrom": [[3.239, 5.226, 0.0], [-6.478, 5.226, 0.0], [1.407, -4.833, 37.193]], "species": ["Pt", "Pt", "Pt", "Pt", "Pt", "Pt", "Pt", "Pt", "Pt", "Pt", "Pt", "Pt", "Pt", "Pt", "Zn", "Zn", "Zn", "O", "O", "O", "Zn", "O", "Zn", "O", "O", "Zn", "O", "Zn", "Zn", "O", "Zn", "O", "O", "O", "O", "Zn", "Zn", "Zn", "Zn", "O", "Zn", "O", "Zn", "O", "Zn", "O", "Zn", "O", "Zn", "O", "Zn", "O", "Zn", "O", "Zn", "O", "Zn", "O", "Zn", "O", "Zn", "O", "Zn", "O", "Zn", "O", "Zn", "O", "Zn", "O", "Zn", "O", "Zn", "O", "Zn", "O", "Zn", "O", "Zn", "O", "Zn", "O", "Zn", "O", "Zn", "O", "Zn", "Zn", "Zn", "O", "O", "O", "O", "Zn", "Zn", "O", "Zn", "O", "Zn", "O", "O", "Zn", "O", "Zn", "O", "O", "O", "Zn", "Zn", "Zn", "Pt", "Pt", "Pt", "Pt", "Pt", "Pt", "Pt", "Pt", "Pt", "Pt", "Pt", "Pt", "Pt", "Pt", "Pt", "Pt", "Pt", "Pt", "Pt", "Pt", "Pt", "Pt", "Pt", "Pt", "Pt", "Pt", "Pt", "Pt", "Pt", "Pt", "Pt", "Pt", "Pt", "Pt", "Pt"], "cartesian_positions_angstrom": [[-1.239, 4.962, -14.525], [0.171, 2.738, -14.497], [1.121, 6.498, -14.468], [-2.624, 7.211, -14.457], [-3.559, 3.483, -14.451], [2.537, 4.222, -14.41], [-4.909, 5.771, -14.373], [0.559, 4.528, -12.556], [-3.109, 5.291, -12.458], [-0.815, 6.735, -12.454], [-0.347, 0.792, -12.407], [-2.287, 8.896, -12.278], [-1.806, 2.971, -12.284], [-4.625, 7.474, -12.102], [-1.567, 5.319, -10.343], [-4.82, 5.434, -10.313], [1.651, 5.219, -10.277], [-1.671, 8.658, -10.227], [-1.621, 3.318, -10.228], [1.646, 3.18, -10.201], [-0.043, 7.855, -9.43], [0.038, 5.874, -9.332], [-0.026, 2.601, -9.338], [-3.176, 5.899, -9.299], [0.0, 0.638, -9.287], [-3.178, 7.862, -9.275], [-3.254, 3.229, -7.524], [-3.233, 5.208, -7.461], [0.002, 5.236, -7.461], [-0.006, 3.254, -7.481], [-3.232, 10.457, -7.425], [-3.238, 8.484, -7.424], [-1.616, 5.853, -6.532], [-4.842, 5.863, -6.528], [1.616, 5.869, -6.529], [-1.637, 2.625, -6.556], [-4.871, 7.843, -6.53], [-1.605, 7.832, -6.53], [-1.619, 5.227, -4.663], [-1.622, 3.246, -4.682], [-4.857, 5.231, -4.661], [-1.616, 8.476, -4.669], [1.618, 5.234, -4.664], [1.617, 3.254, -4.666], [-3.239, 2.62, -3.74], [0.0, 5.866, -3.74], [-3.239, 7.846, -3.74], [-3.239, 5.866, -3.74], [0.0, 2.62, -3.74], [0.0, 0.64, -3.74], [0.0, 5.233, -1.87], [0.0, 3.253, -1.87], [-3.239, 5.233, -1.87], [-3.239, 3.253, -1.87], [0.0, 0.008, -1.87], [-3.239, 8.479, -1.87], [-1.619, 2.62, -0.935], [1.619, 5.866, -0.935], [-1.619, 7.846, -0.935], [-1.619, 5.866, -0.935], [1.619, 2.62, -0.935], [-4.858, 5.866, -0.935], [1.619, 5.233, 0.935], [1.619, 3.253, 0.935], [-1.619, 5.233, 0.935], [-1.619, 3.253, 0.935], [-4.858, 5.233, 0.935], [-1.619, 8.479, 0.935], [0.0, 2.62, 1.87], [0.0, 0.64, 1.87], [-3.239, 2.62, 1.87], [0.0, 5.866, 1.87], [-3.239, 7.846, 1.87], [-3.239, 5.866, 1.87], [0.0, 0.008, 3.74], [-3.239, 8.479, 3.74], [0.0, 5.233, 3.74], [0.0, 3.253, 3.74], [-3.239, 5.233, 3.74], [-3.239, 3.253, 3.74], [1.618, 2.624, 4.665], [-4.861, 5.868, 4.664], [-1.618, 2.616, 4.664], [1.617, 5.861, 4.681], [-1.618, 7.846, 4.663], [-1.617, 5.865, 4.668], [-1.605, 5.225, 6.53], [-4.872, 5.236, 6.53], [1.601, 5.243, 6.557], [1.618, 3.262, 6.529], [-1.601, 8.482, 6.528], [-1.614, 3.245, 6.532], [-3.238, 5.878, 7.422], [-3.229, 7.852, 7.426], [0.005, 2.631, 7.463], [-0.007, 0.649, 7.48], [0.009, 7.827, 7.462], [-0.016, 5.848, 7.525], [-3.175, 5.258, 9.272], [-3.234, 8.486, 9.286], [-3.168, 3.295, 9.298], [-3.265, 10.449, 9.337], [0.043, 3.27, 9.332], [-0.044, 5.252, 9.432], [-4.83, 5.802, 10.196], [-1.671, 6.058, 10.226], [1.618, 5.942, 10.226], [-4.82, 7.846, 10.28], [-1.574, 8.062, 10.312], [-1.559, 2.721, 10.348], [-4.617, 4.88, 12.093], [-2.283, 6.293, 12.272], [1.446, 5.603, 12.278], [-3.575, 8.643, 12.409], [-0.806, 4.138, 12.457], [-3.107, 2.694, 12.461], [0.566, 1.93, 12.555], [-1.66, 8.396, 14.378], [-3.931, 6.85, 14.409], [-0.312, 6.108, 14.451], [-2.614, 4.614, 14.459], [1.128, 3.897, 14.466], [-6.296, 5.365, 14.491], [-1.234, 2.362, 14.524], [1.586, 5.779, 16.548], [-3.046, 2.795, 16.528], [-4.399, 5.053, 16.508], [0.687, 2.061, 16.531], [-0.718, 4.29, 16.547], [-2.106, 6.536, 16.499], [-3.469, 8.783, 16.513], [-1.182, 2.435, 18.608], [-2.555, 4.685, 18.61], [-3.93, 6.932, 18.579], [1.138, 3.934, 18.603], [-0.254, 6.17, 18.607], [-1.617, 8.42, 18.582], [-6.248, 5.433, 18.585], [-0.719, 4.297, 20.701], [-2.08, 6.546, 20.67], [-3.487, 8.776, 20.639], [1.587, 5.784, 20.67], [-3.016, 2.811, 20.685], [-4.392, 5.054, 20.657], [0.683, 2.059, 20.65]]}, "structure_relaxed_in_r2scan": {"lattice_angstrom": [[3.239, 5.226, 0.0], [-6.478, 5.226, 0.0], [1.424, -4.849, 37.19]], "species": ["Pt", "Pt", "Pt", "Pt", "Pt", "Pt", "Pt", "Pt", "Pt", "Pt", "Pt", "Pt", "Pt", "Pt", "Zn", "Zn", "Zn", "O", "O", "O", "Zn", "O", "Zn", "O", "O", "Zn", "O", "Zn", "Zn", "O", "Zn", "O", "O", "O", "O", "Zn", "Zn", "Zn", "Zn", "O", "Zn", "O", "Zn", "O", "Zn", "O", "Zn", "O", "Zn", "O", "Zn", "O", "Zn", "O", "Zn", "O", "Zn", "O", "Zn", "O", "Zn", "O", "Zn", "O", "Zn", "O", "Zn", "O", "Zn", "O", "Zn", "O", "Zn", "O", "Zn", "O", "Zn", "O", "Zn", "O", "Zn", "O", "Zn", "O", "Zn", "O", "Zn", "Zn", "Zn", "O", "O", "O", "O", "Zn", "Zn", "O", "Zn", "O", "Zn", "O", "O", "Zn", "O", "Zn", "O", "O", "O", "Zn", "Zn", "Zn", "Pt", "Pt", "Pt", "Pt", "Pt", "Pt", "Pt", "Pt", "Pt", "Pt", "Pt", "Pt", "Pt", "Pt", "Pt", "Pt", "Pt", "Pt", "Pt", "Pt", "Pt", "Pt", "Pt", "Pt", "Pt", "Pt", "Pt", "Pt", "Pt", "Pt", "Pt", "Pt", "Pt", "Pt", "Pt"], "cartesian_positions_angstrom": [[-1.269, 4.953, -14.548], [0.171, 2.749, -14.498], [1.128, 6.526, -14.49], [-2.631, 7.225, -14.479], [-3.588, 3.483, -14.457], [2.515, 4.219, -14.409], [-4.921, 5.778, -14.376], [0.549, 4.54, -12.581], [-3.102, 5.29, -12.485], [-0.814, 6.749, -12.495], [-0.356, 0.814, -12.44], [-2.273, 8.918, -12.25], [-1.789, 2.991, -12.25], [-4.612, 7.474, -12.089], [-1.562, 5.347, -10.374], [-4.807, 5.456, -10.328], [1.665, 5.223, -10.312], [-1.676, 8.674, -10.2], [-1.62, 3.333, -10.204], [1.648, 3.175, -10.195], [-0.047, 7.859, -9.437], [0.048, 5.878, -9.336], [-0.028, 2.599, -9.333], [-3.164, 5.903, -9.287], [0.002, 0.639, -9.283], [-3.179, 7.862, -9.267], [-3.254, 3.226, -7.517], [-3.23, 5.203, -7.465], [0.006, 5.241, -7.477], [-0.003, 3.258, -7.471], [-3.23, 10.456, -7.433], [-3.238, 8.485, -7.41], [-1.612, 5.85, -6.53], [-4.84, 5.863, -6.526], [1.617, 5.87, -6.527], [-1.635, 2.622, -6.559], [-4.871, 7.84, -6.528], [-1.605, 7.828, -6.53], [-1.618, 5.226, -4.666], [-1.622, 3.246, -4.68], [-4.857, 5.229, -4.664], [-1.616, 8.476, -4.666], [1.618, 5.234, -4.668], [1.617, 3.254, -4.661], [-3.239, 2.62, -3.74], [0.0, 5.866, -3.74], [-3.239, 7.846, -3.74], [-3.239, 5.866, -3.74], [0.0, 2.62, -3.74], [0.0, 0.64, -3.74], [0.0, 5.233, -1.87], [0.0, 3.253, -1.87], [-3.239, 5.233, -1.87], [-3.239, 3.253, -1.87], [0.0, 0.008, -1.87], [-3.239, 8.479, -1.87], [-1.619, 2.62, -0.935], [1.619, 5.866, -0.935], [-1.619, 7.846, -0.935], [-1.619, 5.866, -0.935], [1.619, 2.62, -0.935], [-4.858, 5.866, -0.935], [1.619, 5.233, 0.935], [1.619, 3.253, 0.935], [-1.619, 5.233, 0.935], [-1.619, 3.253, 0.935], [-4.858, 5.233, 0.935], [-1.619, 8.479, 0.935], [0.0, 2.62, 1.87], [0.0, 0.64, 1.87], [-3.239, 2.62, 1.87], [0.0, 5.866, 1.87], [-3.239, 7.846, 1.87], [-3.239, 5.866, 1.87], [0.0, 0.008, 3.74], [-3.239, 8.479, 3.74], [0.0, 5.233, 3.74], [0.0, 3.253, 3.74], [-3.239, 5.233, 3.74], [-3.239, 3.253, 3.74], [1.618, 2.622, 4.669], [-4.861, 5.869, 4.66], [-1.618, 2.614, 4.666], [1.617, 5.861, 4.679], [-1.618, 7.843, 4.665], [-1.616, 5.864, 4.665], [-1.605, 5.22, 6.53], [-4.87, 5.231, 6.528], [1.604, 5.24, 6.559], [1.619, 3.262, 6.526], [-1.602, 8.48, 6.526], [-1.611, 3.242, 6.53], [-3.238, 5.88, 7.408], [-3.23, 7.851, 7.435], [0.008, 2.634, 7.476], [-0.002, 0.652, 7.47], [0.009, 7.821, 7.463], [-0.015, 5.845, 7.517], [-3.182, 5.26, 9.265], [-3.238, 8.488, 9.284], [-3.164, 3.302, 9.284], [-3.266, 10.449, 9.333], [0.053, 3.275, 9.334], [-0.045, 5.256, 9.439], [-4.83, 5.801, 10.197], [-1.678, 6.078, 10.19], [1.623, 5.956, 10.204], [-4.81, 7.85, 10.321], [-1.569, 8.083, 10.324], [-1.56, 2.742, 10.364], [-4.614, 4.873, 12.092], [-2.273, 6.305, 12.238], [1.45, 5.614, 12.254], [-3.585, 8.662, 12.458], [-0.81, 4.14, 12.473], [-3.105, 2.687, 12.47], [0.566, 1.937, 12.598], [-1.659, 8.409, 14.382], [-3.943, 6.855, 14.433], [-0.34, 6.106, 14.43], [-2.612, 4.634, 14.458], [1.136, 3.929, 14.493], [-6.288, 5.375, 14.523], [-1.266, 2.348, 14.538], [1.567, 5.776, 16.565], [-3.064, 2.796, 16.527], [-4.388, 5.066, 16.528], [0.681, 2.063, 16.524], [-0.742, 4.286, 16.528], [-2.096, 6.548, 16.503], [-3.462, 8.788, 16.532], [-1.2, 2.419, 18.584], [-2.55, 4.682, 18.618], [-3.915, 6.932, 18.582], [1.123, 3.918, 18.579], [-0.27, 6.154, 18.618], [-1.601, 8.422, 18.58], [-6.248, 5.426, 18.603], [-0.719, 4.286, 20.689], [-2.072, 6.536, 20.684], [-3.489, 8.764, 20.613], [1.572, 5.77, 20.65], [-3.017, 2.803, 20.68], [-4.386, 5.052, 20.669], [0.677, 2.051, 20.64]]}}], "notes_on_the_results": {"known_limit": "This design's search didn't favour stoichiometric faces.", "notes": ["the chemical potentials given are in the middle of the range that the two crystals allow; the search could add or remove atoms at those, as if from a reservoir, and the interface energy includes what that gained; had the two crystals been their only source, with pure elements left over, the same cells would give about 1.7 J/m², or less if those elements reacted in turn"]}, "run_times": ["structure search with the learned potential PET-MAD, 5 runs (140 to 185 atoms): 622 to 809 s each on 16 vCPUs (AMD EPYC).", "r²SCAN relaxation in our DFT code, 4 runs (141 to 185 atoms): 110 to 234 s each on 16 vCPUs (AMD EPYC, Intel Xeon).", "r²SCAN single point in our DFT code (185 atoms): 1,362 s on 16 vCPUs (AMD EPYC).", "r²SCAN single point in our DFT code, 3 runs (141 to 145 atoms): 228 to 264 s each on 16 vCPUs (AMD EPYC, Intel Xeon)."]}